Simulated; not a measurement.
{"formula": "Ni5GeP", "space_group": "P4/mmm", "property": "orbital make-up of the electronic states", "method": {"name": "r²SCAN, with Löwdin's projections of the states", "program": "our DFT code", "known_error": "In our tests on 61 crystals, our DFT code and VASP agreed within 0.05 eV on a centre and 1 point on a share nine times in ten, but another choice of orbitals often changes a share by 10 to 60% of itself, and typically moves a centre by 0.1 eV, or by 0.3 for an early metal's d and 0.7 for a metal's p."}, "notes": ["Our DFT code projects the states on free atoms' orbitals, made orthogonal by Löwdin's method, and our own script averages over energy, so counts and shares are approximate.", "A shell's centre is the mean energy of the middle 80% of its filled states, over all its element's atoms, and its marks are the means around their 10% and 90% points. Its count includes its share of the bonds, so a formally empty shell has one too.", "Energies are from the Fermi level, and states are counted down to −12 eV, or −17 for Ge 4s, Ge 4p and P 3p. A shell may have gaps between its marks, so its centre is a mean and needn't be a level. Weight in a distant band can pull a mark far out, and the centre too.", "Densities of states are of both spins, and are converged to about 5%, except beside narrow peaks and in dips. Those at the Fermi level are averaged over about 0.1 eV, so beside a steep edge they take in its tail.", "The rest of the states lies in shells that aren't named, such as most elements' outer s, or in no orbital, as between the atoms. Most metals' empty p shells aren't projected on, so their neighbours' counts and shares take in part of that weight."], "structure": {"cell": {"a": 3.587, "c": 6.126}, "sites": [["Ni", "1a", 0, 0, 0], ["Ni", "4i", 0, 0.5, 0.2864], ["Ge", "1c", 0.5, 0.5, 0], ["P", "1b", 0, 0, 0.5]], "relaxed_in": "r²SCAN", "starting_structure": "a calculated one from the Alexandria database"}, "values": {"filled_shells": {"Ni 3d": {"electrons_per_atom": 8.9, "centre_eV": -2.42, "lower_mark_eV": -4.5, "upper_mark_eV": -1.1}, "Ge 4s": {"electrons_per_atom": 1.5, "centre_eV": -10.3, "lower_mark_eV": -11.7, "upper_mark_eV": -4.9}, "Ge 4p": {"electrons_per_atom": 3.2, "centre_eV": -5.03, "lower_mark_eV": -7.5, "upper_mark_eV": -2.2}, "P 3p": {"electrons_per_atom": 3.9, "centre_eV": -6.05, "lower_mark_eV": -7.6, "upper_mark_eV": -2.5}}, "states_at_the_fermi_level_per_eV_per_atom": 0.59, "mean_states_per_eV_per_atom_in_ranges_from_the_fermi_level": {"−1.5 to 0 eV": 1.03, "−0.3 to 0 eV": 0.35, "0 to 0.3 eV": 0.73, "0 to 1.5 eV": 0.46}, "shares_at_the_fermi_level_percent": {"Ni 3d": 73, "Ge 4p": 11, "P 3p": 7, "Ge 4s": 1, "the rest": 8}, "states_at_the_fermi_level_per_eV_per_atom_of_its_element": {"Ni 3d": 0.61, "Ge 4s": 0.024, "Ge 4p": 0.46, "P 3p": 0.28}}, "ground_state": {"method": "r²SCAN", "program": "our DFT code", "energy_above_hull_meV_per_atom": 0, "magnetic_order": "none"}, "notes_on_the_results": {"notes": ["Within 1.5 eV of the Fermi level the density of states, per eV and atom and averaged over about 0.1 eV, is highest (3.11) at the lower end of that range. Within 1.5 eV of the Fermi level it is lowest (0.16) at −0.45 eV."]}, "run_times": {"this_property": ["Our DFT code, r²SCAN single point with density of states (7 atoms, 600 k-points, 3,564-point k-mesh for the density of states): 41 s on 4 vCPUs (AMD EPYC)."]}}